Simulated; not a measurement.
{"subject": "Segregation of Al to the coincidence interface of Rh(111) with O-terminated α-quartz SiO2(0001)", "series": ["Guests at the coincidence interface of Rh(111) with O-terminated α-quartz SiO2(0001), in which the guest changes", "Al at the interfaces of Rh (fcc), in which the other material or the faces that meet changes"], "method": "Plane-wave PAW r²SCAN, at a cutoff of 540 eV, with no spin–orbit coupling, zero-point energy or entropy. The periodic cell has 160 sites and one guest for every 0.81 nm² of the interface, 9.7 Å from its images. Its size is fixed, and its second interface, whose atoms are held, is 14.8 Å away across the Rh. The learned potential PET-MAD proposed forms at the interface from 41 starts. r²SCAN relaxed 8 of those forms, mostly the likeliest to be lowest. The perfect crystal, in a cell of 108 sites, was searched likewise. The starts had the guest both on sites and in holes, and an atom that it replaces goes to the perfect crystal. One of the starts at the interface came from no potential, and had the guest on the wire's outermost site. A guest beside a vacancy wasn't tried, and a large one may lie lower there. Nor was it tried on the sites of the SiO2 or inside that, where it may lie lower. Relaxations ran to 0.015 eV/Å, looser than the program's default, on 6 k-points with a Gaussian smearing of 0.25 eV. Each energy is a single point on 28 k-points, at a smearing of 0.15 eV, with a search for lower electronic states, extrapolated to no smearing. In those the program solves a few k-points and interpolates to the rest, which isn't its default, and the search's trials take a coarser mesh. The other cells' meshes are about as dense. The other methods are such single points on r²SCAN's lowest structures, scaled to their own volume of Rh: PBEsol (510 eV, lengths × 0.9943) and RPBE (510 eV, lengths × 1.0142). Neighbours are an element's atoms up to 1.25 times as far as its nearest. A segregation energy is a form's energy less that of the guest's lowest form in the perfect crystal, so a negative one means that the interface binds it. Whether the guest would dissolve or precipitate isn't tested.", "known_errors": "In our tests on 6 cases at interfaces, twice the area moved the lowest segregation energy by 0.04 eV on average (8% of the mean size, and at most 0.11 eV), and the change in the work of separation by 0.07 eV on average (8% of the mean size, and at most 0.18 eV). Harder searches on other potentials found a form over 0.05 eV lower, in the bulk or at the interface, in none of 20 random cases, and on the faces in 4 of 20. None of those tests had a compound wire or SiO2. ", "lab_check": "Too few measurements could be compared to pass or fail our segregation energies at interfaces. Against the only one, a loosely measured enthalpy at Al's interface with Al₂O₃, r²SCAN bound the guest too weakly, by 57% of the measured size.", "clean_interface": {"method": "r²SCAN", "surface_cells_of_wire_and_partner": [13, 4], "angle_between_their_shortest_lattice_vectors_deg": 13.9, "wire_strain_percent": 0, "partner_principal_strains_percent": [-1.5, -1.5], "wire_thickness_A": 14.8, "partner_thickness_A": 11.1, "wire_atoms_in_a_full_layer": 13, "wire_atoms_added_at_the_interface": 1, "wires_outer_layers": [{"atoms": 1, "spacing_from_the_partners_first_layer_A": -0.61}, {"atoms": 13, "spacing_from_the_partners_first_layer_A": 1.71}], "pairs_across_the_interface": {"Rh-O": {"shortest_A": 1.97, "within_2.5_A": {"pairs_per_nm2": 20.9, "mean_A": 2.13}}, "Rh-Si": {"shortest_A": 2.73, "within_3.04_A": {"pairs_per_nm2": 3.7, "mean_A": 2.9}}}, "parted_face": "The faces keep the interface's own arrangement or number of atoms, so they aren't both perfect.", "work_of_adhesion_against_a_perfect_face_J_m2": 3.69, "work_of_parting_one_layer_within_the_wire_J_m2": 4.72, "bonds_that_the_partners_bare_face_formed_A": {"O-O": [1.61, 1.61, 1.61, 1.61]}, "found_by": "learned potentials' searches over translations and the number of the wire's atoms, with the lowest forms relaxed in r²SCAN. The orientation and termination were chosen, and the interface was kept sharp."}, "doubts": ["Some of these results are doubtful; see the notes after them."], "in_the_perfect_crystal": [{"form": "in place of Rh", "r²SCAN": {"site_without_the_guest": {"neighbours": "12 Rh at a mean 2.69 Å", "Voronoi_volume_A3": 13.7}, "guest_to_neighbours_A": {"Rh": [2.68, 2.68, 2.68, 2.68, 2.68, 2.68, 2.68, 2.68, 2.68, 2.68, 2.68, 2.68]}, "guest_Voronoi_volume_A3": 13.6, "largest_move_of_the_host_A": 0.01, "guest_Bader_charge_e": 2.13}}], "at_the_interface": [{"form": "in place of Rh, 1.4 Å from the plane, towards the SiO2", "such_places_per_nm2": 1.23, "r²SCAN": {"site_without_the_guest": {"neighbours": "4 O at a mean 2.05 Å and 1 Rh at a mean 2.46 Å", "Voronoi_volume_A3": 12.4}, "guest_off_that_site_A": 0.41, "guest_to_neighbours_A": {"O": [1.75, 1.78, 1.84, 2.1]}, "guest_Voronoi_volume_A3": 10.2, "largest_move_of_the_host_A": 0.99, "guest_Bader_charge_e": 2.53, "segregation_energy_eV": -2.52}}, {"form": "interstitial, 1.2 Å from the plane, towards the SiO2", "such_places_per_nm2": 1.23, "r²SCAN": {"nearest_site_of_the_clean_cell_A": 1.66, "guest_to_neighbours_A": {"O": [1.75, 1.76, 1.86, 1.96]}, "guest_Voronoi_volume_A3": 9.7, "largest_move_of_the_host_A": 0.79, "guest_Bader_charge_e": 2.54, "segregation_energy_eV": -1.99}}, {"form": "interstitial, 1.2 Å from the plane, towards the SiO2", "such_places_per_nm2": 1.23, "r²SCAN": {"nearest_site_of_the_clean_cell_A": 1.5, "guest_to_neighbours_A": {"O": [1.74, 1.81, 1.84, 2.04]}, "guest_Voronoi_volume_A3": 9.6, "largest_move_of_the_host_A": 0.91, "guest_Bader_charge_e": 2.54, "segregation_energy_eV": -1.56}}, {"form": "in place of Rh, 0.7 Å from the plane (the tightest site)", "such_places_per_nm2": 1.23, "r²SCAN": {"site_without_the_guest": {"neighbours": "2 O at a mean 2.09 Å and 9 Rh at a mean 2.76 Å", "Voronoi_volume_A3": 13.0}, "guest_off_that_site_A": 0.45, "guest_to_neighbours_A": {"O": [1.79, 1.8]}, "guest_Voronoi_volume_A3": 12.8, "largest_move_of_the_host_A": 0.24, "guest_Bader_charge_e": 2.21, "segregation_energy_eV": -1.38}}, {"form": "interstitial, 1.0 Å from the plane, towards the SiO2", "such_places_per_nm2": 1.23, "r²SCAN": {"nearest_site_of_the_clean_cell_A": 1.48, "guest_to_neighbours_A": {"O": [1.78, 1.79, 1.97], "Rh": [2.42, 2.58, 2.92]}, "guest_Voronoi_volume_A3": 10.7, "largest_move_of_the_host_A": 0.68, "guest_Bader_charge_e": 2.4, "segregation_energy_eV": -1.24}}, {"form": "interstitial, 1.1 Å from the plane, towards the SiO2", "such_places_per_nm2": 1.23, "r²SCAN": {"nearest_site_of_the_clean_cell_A": 1.57, "guest_to_neighbours_A": {"O": [1.72, 1.81, 1.93]}, "guest_Voronoi_volume_A3": 11.0, "largest_move_of_the_host_A": 1.0, "guest_Bader_charge_e": 2.44, "segregation_energy_eV": -1.12}}], "lowest_form": {"segregation_energy_eV": {"r²SCAN": -2.52, "PBEsol": -2.47}, "agreement": "The methods agree on the sign. In r²SCAN and PBEsol the interface binds the guest. They span 0.05 eV, or 2% of the largest."}, "cohesion": {"method": "The cell is parted between its two materials by 13 Å of vacuum, with a dipole correction, and relaxed. The change in the work of separation is the guest's energy on the faces less that in its lowest form at the interface (Rice and Wang's measure), so a positive one strengthens it and a negative one embrittles it. This is ideal brittle parting, with no plasticity, and it matters only as far as the guest gathers there. r²SCAN relaxed 3 of the potential's forms on the faces. The two materials stay joined at the cell's second interface.", "lab_check": "This sort missed its lab check, of the sign of a guest's effect on adhesion. With the guest in the lowest form that counted on either face, r²SCAN (in some cases r²SCAN+rVV10) had the right sign in 12 of 13 cases where it lowers a measured adhesion, and in 6 of 11 where it raises one (3 of 11 before we found values on oxides' faces unsound, and stopped counting them). With the guest kept on the wire's face those were 9 of 13 and 9 of 11. Most of the measurements are loose, and a bare face can be far more reactive than a real one.", "doubts": ["The bare oxygen-rich face is far more reactive than a real one, and the lowest way of pairing its oxygens wasn't searched for.", "Some of these results are doubtful; see the notes after them."], "with_the_guest_on_the_face_of_the_wire": {"form": "in place of Rh, in the outermost plane of the face of Rh, which is only of adatoms", "r²SCAN": {"site_without_the_guest": {"neighbours": "3 Rh at a mean 2.45 Å"}, "guest_to_neighbours_A": {"Rh": [2.39, 2.39, 2.39]}, "largest_move_of_the_host_A": 0.02, "guest_Bader_charge_e": 1.31, "change_in_work_function_eV": 0.12, "segregation_energy_eV": -0.42}, "change_in_work_of_separation_eV_per_guest": {"r²SCAN": 2.1, "PBEsol": 1.71}, "at_this_coverage": {"r²SCAN": {"J_m2": 0.41, "percent_of_the_clean_work": 10.4}}, "agreement": "The methods agree on the sign. In r²SCAN and PBEsol it raises the work of this parting, which may not be the easiest. They span 0.39 eV, or 19% of the largest."}, "with_the_guest_on_the_face_of_the_other_material": "No value is given. That parting may be the easier one.", "notes_on_the_results": {"doubts": ["In r²SCAN, on the faces, the cell without the guest is magnetic, which may be an artefact.", "So its faces are metastable, and the value of a guest that disturbs them is unsure by up to about 3.2 eV.", "The clean cell has one extra Rh atom in a pocket of the oxide, which the cut leaves as a loosely bound adatom. "]}}, "structure": {"about": "The lowest form at the interface, relaxed in r²SCAN, in Å, from the guest outwards. The interface is normal to z.", "cell": [[9.406, 2.327, 0.0], [-6.718, 6.982, 0.0], [1.248, 0.172, 25.909]], "atoms": "Al 0.00 0.00 0.00; O 1.67 0.19 0.48; O -0.31 1.73 -0.27; O -1.76 -0.53 -0.06; O -0.15 -1.71 1.21; Rh 0.61 -0.39 -2.40; Si -1.68 -2.04 0.59; Rh -2.06 -0.39 -2.23; Si 2.86 -0.87 0.71; Rh -0.72 1.94 -2.28; Si -0.57 2.96 0.77; O -1.37 2.16 1.93; Si 0.89 -1.93 2.51; O 3.04 -1.70 -0.70; Rh 1.94 1.92 -2.29; O 2.38 -1.86 1.91; Rh -0.72 -2.69 -2.31; O -1.86 -3.09 -0.63; O 1.68 1.44 2.98; O 0.58 -0.80 3.61; O 0.85 3.42 1.40; Rh 1.96 -2.71 -2.25; Rh 3.29 -0.37 -2.29; O -2.59 -2.51 1.81; O -2.96 0.36 3.02; Si -2.85 1.90 2.52; Si 2.00 2.91 2.41; O -4.25 0.55 -0.51; Si 1.10 0.62 4.24; O 4.28 -0.26 1.17; Rh -3.45 1.86 -2.18; Rh -0.77 0.40 -4.44; O 0.69 -3.40 3.08; O -3.97 2.21 1.41; Rh 0.60 4.25 -2.30; Rh 0.58 -1.97 -4.44; Rh 1.97 0.41 -4.47; O -0.14 1.38 4.96; Rh 0.57 2.74 -4.41; Rh -2.10 -1.92 -4.45; Rh -4.81 -0.39 -2.21; Si -5.12 1.45 0.56; Rh -2.13 2.73 -4.31; Si -3.67 -0.50 4.19; Rh -3.44 0.39 -4.40; O -3.00 2.89 3.77; O 1.99 3.86 3.71; Rh 4.69 -2.77 -1.89; O -1.27 -3.07 4.74; O 2.28 0.43 5.33; Rh 3.29 -1.94 -4.42; Si 5.33 -0.52 2.37; Si -0.10 -4.09 4.31; O -2.58 -0.89 5.31; O 5.43 -2.84 -0.01; O 5.05 0.51 3.57; Rh -0.77 -4.27 -4.44; O -5.99 0.57 1.62; O 3.43 -1.83 4.92; O 5.24 -2.02 3.00; Rh 4.64 0.40 -4.34; Rh 6.01 -0.36 -2.23; Si -1.67 -2.06 5.93; O -6.08 2.44 -0.27; Si -0.32 2.55 6.07; O -1.07 3.79 5.35; Rh 0.57 1.19 -6.59; Rh -0.77 -1.14 -6.60; O -0.39 -1.37 6.62; Si 4.53 -2.78 4.25; Si 3.08 -0.76 6.06; Rh -6.16 2.00 -2.23; O -4.86 0.35 4.86; Rh 1.92 -1.13 -6.63; Rh -2.13 1.19 -6.57; Rh -4.79 2.72 -4.38; O 1.14 3.01 6.57; Rh 0.57 -3.48 -6.58; Rh 3.26 1.19 -6.62; Rh -0.78 3.51 -6.58; Rh -3.47 -1.14 -6.58; Rh -6.13 0.41 -4.40; O 2.15 -1.42 7.18; Rh 5.93 -1.93 -4.40; Rh 1.91 3.50 -6.60; O -3.53 1.69 6.65; O -1.13 2.03 7.38; Rh -2.13 -3.47 -6.61; Si 0.68 -1.47 7.81; O -2.44 -2.94 7.02; Si -5.00 1.36 6.11; Rh 4.60 -1.15 -6.58; Rh 3.25 -3.47 -6.58; O 4.42 -0.27 6.81; Rh -4.81 1.18 -6.60; O -5.82 2.65 5.56; Si -2.59 1.68 7.96; Si 2.09 3.17 7.87; Rh 0.55 -0.37 -8.79; O 0.51 -0.20 8.84; Rh -0.80 1.97 -8.78; Rh -2.14 -0.36 -8.78; O 0.63 -2.81 8.70; O -2.47 0.29 8.84; Rh 1.89 1.97 -8.80; Rh -0.80 -2.69 -8.79; O 1.88 1.98 8.97; O -5.80 0.71 7.34; Rh 3.25 -0.36 -8.80; Rh 1.89 -2.69 -8.79; Si 5.58 -0.79 7.82; Rh -3.48 1.97 -8.79; Rh 0.54 4.29 -8.80; Rh -3.48 -2.69 -8.79; O 1.73 4.53 8.63; O -3.31 2.74 9.00; Rh -4.82 -0.36 -8.79; Rh 4.58 -2.69 -8.79; O 5.42 -2.24 8.50; Rh -0.94 -0.17 10.32; O 5.66 0.29 9.07; Rh 1.72 -0.22 10.58; Rh 0.45 2.18 10.57; Rh -6.17 1.97 -8.79; Rh 0.39 -2.55 10.62; Rh -0.80 0.42 -10.96; Rh -2.33 -2.50 10.59; Rh 0.52 -1.91 -10.97; Rh -2.24 2.24 10.69; Rh 1.87 0.42 -11.00; Rh -3.64 -0.11 10.57; Rh 3.10 2.16 10.59; Rh 3.11 -2.47 10.60; Rh 0.54 2.75 -10.98; Rh -2.16 -1.89 -11.00; Rh 4.38 -0.15 10.61; Rh -2.15 2.75 -10.99; Rh -3.49 0.43 -11.00; Rh 3.22 -1.89 -10.98; Rh 1.73 4.52 10.58; Rh -0.81 -4.24 -10.98; Rh -4.93 2.17 10.59; Rh 4.56 0.42 -10.96; Rh 5.76 -2.47 10.49; Rh -4.84 2.75 -10.98; Rh 5.91 -1.91 -11.00; Rh -6.19 0.42 -11.01; Rh 0.39 -0.93 12.72; Rh -0.90 1.40 12.70; Rh -2.25 -0.92 12.72; Rh 1.77 1.38 12.78; Rh 3.09 -0.94 12.69; Rh -0.95 -3.25 12.71; Rh 0.42 3.73 12.70; Rh 1.75 -3.25 12.77; Rh -3.60 1.38 12.77; Rh 4.46 1.42 12.71; Rh 4.47 -3.25 12.77; Rh 5.79 -0.93 12.77; Rh -6.30 1.42 12.70"}, "notes_on_the_results": {"doubts": ["A form that counts at the interface moves three or more of the host's atoms by over 0.6 Å in this narrow cell, so its energy may depend on the coverage. ", "In RPBE, at the interface, there's no value. Another form or spin state lies over 0.05 eV below r²SCAN's lowest there, in that method."]}, "run_times": ["relaxations with the learned potential PET-MAD, which propose the guest's sites, 3 runs (108 to 160 atoms): 85 to 1,753 s each on 16 vCPUs (AMD EPYC, Intel Xeon).", "r²SCAN relaxation, 3 runs (108 to 109 atoms): 141 to 324 s each on 8 vCPUs (AMD EPYC).", "r²SCAN single point, with a search for lower electronic states, in the DFT code, 5 runs (108 to 160 atoms): 40 to 176 s each on one H100.", "r²SCAN single point, with a search for lower electronic states, in the DFT code, 6 runs (108 to 161 atoms): 490 to 1,467 s each on 16 vCPUs (AMD EPYC, Intel Xeon).", "PBEsol stresses of the perfect crystal, for its lattice, in the DFT code (1 atoms): 6 s on 16 vCPUs (AMD EPYC).", "PBEsol single point, with a search for lower electronic states, in the DFT code (108 atoms): 183 s on 16 vCPUs (AMD EPYC).", "PBEsol single point, with a search for lower electronic states, in the DFT code, 3 runs (108 to 160 atoms): 26 to 40 s each on one H200.", "RPBE stresses of the perfect crystal, for its lattice, in the DFT code (1 atoms): 5 s on 16 vCPUs (AMD EPYC).", "RPBE single point, with a search for lower electronic states, in the DFT code (108 atoms): 287 s on 16 vCPUs (AMD EPYC).", "RPBE single point, with a search for lower electronic states, in the DFT code, 5 runs (108 to 160 atoms): 22 to 65 s each on one H100.", "r²SCAN relaxation, 5 runs (160 atoms): 19 to 78 s each on one H100.", "r²SCAN relaxation, 13 runs (160 to 161 atoms): 389 to 1,094 s each on 16 vCPUs (AMD EPYC, Intel Xeon).", "r²SCAN single point, with a search for lower electronic states, in the DFT code (160 atoms): 61 s on one H200.", "PBEsol single point, with a search for lower electronic states, in the DFT code, 2 runs (160 atoms): 29 to 45 s each on one H100.", "r²SCAN relaxation, 3 runs (160 atoms): 48 to 50 s each on one H200."]}